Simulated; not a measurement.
{"material": "monolayer SnSe₂ on Pt(111)", "family": "contacts to monolayer semiconductors", "design": {"channel": "SnSe2", "contact": "Pt", "face": null}, "system": "monolayer SnSe₂ on Pt(111)", "channel": "SnSe₂", "contact": "Pt", "contact_structure": "fcc", "contact_face": "(111)", "method": "One unstrained sheet on a slab of the contact, relaxed in r²SCAN+rVV10 by our DFT code, with 0.1 eV of Gaussian smearing, from a structure that the learned potential PET-MAD had chosen and relaxed. The free sheet's HSE06 band edges, with spin–orbit shifts from r²SCAN in VASP, are placed by the electrostatic potential at the sheet's innermost atoms. The values are the cells' weighted mean.", "check_against_measurements": {"summary": "Against published spectra of 18 monolayers on clean conductors (such as those of Bruix et al.), hole barriers were 0.20 eV off (root mean square, and 0.64 at worst), and the change from one channel to another 0.13 eV off, while three monolayer transistors' electron barriers (Xing et al. and Liu et al.) were 0.16 to 0.63 eV under the calculated ones. The change from one contact to another is much less sure: in those spectra it was 0.23 eV off, no better than predicting no change (0.20), and in devices, mostly of thicker flakes that were calculated as one sheet, it was 0.34 eV off against 0.42, a gain that rests on one laboratory's series, with only 5 of 14 large calculated changes measured at half their size or more. One more measured contact gave no result, as its relaxation didn't settle. A later comparison, with one spectrum each of MoSSe, WSSe, PtTe₂, phosphorene, arsenene and PbI₂ (such as that of Sakano et al.), was worse: their hole barriers were 0.38 eV off (0.73 for phosphorene), and a change of channel 0.41 eV, against 0.73 for predicting none. Beyond those, only the dichalcogenides of Mo and W, PtSe₂, InSe and GaSe were compared. The other properties, the metallic compounds and most of the other contacts weren't.", "properties": {"electron barrier": {"bar": "missed, with an error of 0.23 eV in a change of contact in spectra, against 0.20 for predicting no change, though it met the bar in devices and, over all the spectra, for a change of channel", "least_change_taken_as_resolved": "0.45 eV"}, "hole barrier": {"bar": "missed, with an error of 0.23 eV in a change of contact in spectra, against 0.20 for predicting no change, though it met the bar in devices and, over all the spectra, for a change of channel", "least_change_taken_as_resolved": "0.45 eV"}}, "failed": {"a barrier's change between two contacts, against spectra": "an error in a change of 0.23 eV, against a bar of 0.40 and 0.20 for predicting no change, though it beat that against devices"}}, "limits": "This is an ideal, clean and static contact to an undoped sheet, unlike a metal that is evaporated straight onto one. The free sheet's edges are moved rigidly, which leaves out the contact's screening of the gap and the mixing of their states. Barriers read from transistors can be far lower. Only pure Fe, Co and Ni have spin, and no charge density wave is looked for, though a contact's free top layer can relax into one. The sheet can shift one thin slab's work function by up to about 0.3 eV.", "caution": "Some of these results are doubtful; see the notes after them.", "definitions": "The electron barrier is the sheet's conduction edge less the Fermi level, and the hole barrier the Fermi level less its valence edge. The spacing is between the two facing planes of atoms. The work of separation parts the two without letting either relax.", "free_sheet": {"structure": "1T", "lattice_A": [3.816, 3.816], "ionisation_energy_eV": 6.482, "electron_affinity_eV": 5.047}, "values": {"electron_barrier_eV": 0.096, "hole_barrier_eV": 1.339, "work_function_of_slab_underside_eV": 5.822, "vacuum_level_change_on_adding_sheet_eV": -0.75, "rigid_work_of_separation_J_per_m2": 1.85, "spacing_between_outer_planes_A": 2.161}, "cells": [{"contact_thickness": "4 planes", "contact_strains": [0.009, 0.009], "area_A2": 88.29, "weight": 0.5, "values": {"electron_barrier_eV": 0.081, "hole_barrier_eV": 1.354, "work_function_of_slab_underside_eV": 5.827, "vacuum_level_change_on_adding_sheet_eV": -0.765, "rigid_work_of_separation_J_per_m2": 1.782, "spacing_between_outer_planes_A": 2.168}, "largest_force_eV_per_A": 0.024, "structure_from_learned_potential": {"cell_A": [[-1.908, 9.915, 0.0], [-7.632, -6.61, 0.0], [0.0, 0.0, 26.812]], "symbols": ["Sn", "Se", "Se", "Sn", "Se", "Se", "Sn", "Se", "Se", "Sn", "Se", "Se", "Sn", "Se", "Se", "Sn", "Se", "Se", "Sn", "Se", "Se", "Pt", "Pt", "Pt", "Pt", "Pt", "Pt", "Pt", "Pt", "Pt", "Pt", "Pt", "Pt", "Pt", "Pt", "Pt", "Pt", "Pt", "Pt", "Pt", "Pt", "Pt", "Pt", "Pt", "Pt", "Pt", "Pt", "Pt", "Pt", "Pt", "Pt", "Pt", "Pt", "Pt", "Pt", "Pt", "Pt", "Pt", "Pt", "Pt", "Pt", "Pt", "Pt", "Pt", "Pt", "Pt", "Pt", "Pt", "Pt", "Pt", "Pt", "Pt", "Pt"], "positions_A": [[-7.677, 4.336, 18.105], [-7.588, 6.608, 19.509], [-5.69, 5.42, 16.215], [-9.547, 7.712, 17.924], [-9.556, 9.876, 19.507], [-7.63, 8.815, 15.612], [-5.722, 7.696, 17.924], [-5.743, 9.947, 19.508], [-3.831, 8.959, 15.772], [-7.618, 11.017, 17.925], [-7.58, 13.194, 19.503], [-5.662, 12.19, 16.213], [-1.939, 7.788, 18.109], [-1.907, 9.916, 19.812], [-0.112, 8.726, 15.774], [-3.73, 11.004, 18.105], [-3.82, 13.271, 19.504], [-1.773, 12.063, 15.773], [-5.72, 14.318, 17.862], [-5.766, 16.491, 19.504], [-3.905, 15.44, 16.215], [0.003, 0.0, 14.536], [-1.216, 2.563, 13.799], [-2.768, 0.258, 13.798], [-4.37, -2.073, 13.799], [-6.026, -4.337, 13.798], [-2.364, 5.103, 13.877], [-3.939, 2.799, 13.876], [-5.562, 0.556, 13.798], [-7.241, -1.786, 13.8], [-3.518, 7.578, 13.796], [-5.145, 5.314, 13.877], [-6.716, 3.08, 13.795], [-8.38, 0.78, 13.799], [-8.22, 2.373, 11.543], [-7.486, -5.0, 11.543], [-1.468, -0.678, 11.543], [-4.99, 6.949, 11.543], [-6.605, 4.661, 11.543], [-1.027, 4.152, 11.543], [-2.642, 1.864, 11.543], [-4.256, -0.424, 11.543], [-5.871, -2.712, 11.543], [-2.202, 6.695, 11.543], [-3.816, 4.407, 11.543], [-5.431, 2.118, 11.543], [-7.045, -0.17, 11.543], [-6.898, 1.441, 9.282], [-8.073, 3.983, 9.282], [-2.055, 8.305, 9.282], [-3.669, 6.017, 9.282], [-5.284, 3.729, 9.282], [-7.339, -3.39, 9.282], [-1.321, 0.932, 9.282], [-2.936, -1.356, 9.282], [-4.55, -3.644, 9.282], [-8.513, -0.847, 9.282], [-2.495, 3.474, 9.282], [-4.11, 1.186, 9.282], [-5.724, -1.102, 9.282], [-5.578, 0.508, 7.0], [-6.752, 3.051, 7.0], [-8.366, 0.763, 7.0], [-2.348, 5.084, 7.0], [-3.963, 2.796, 7.0], [-6.018, -4.322, 7.0], [0.0, 0.0, 7.0], [-3.523, 7.627, 7.0], [-5.137, 5.339, 7.0], [-7.192, -1.78, 7.0], [-1.174, 2.542, 7.0], [-2.789, 0.254, 7.0], [-4.403, -2.034, 7.0]]}, "structure_after_dft": {"cell_A": [[-1.908, 9.915, 0.0], [-7.632, -6.61, 0.0], [0.0, 0.0, 26.812]], "symbols": ["Sn", "Se", "Se", "Sn", "Se", "Se", "Sn", "Se", "Se", "Sn", "Se", "Se", "Sn", "Se", "Se", "Sn", "Se", "Se", "Sn", "Se", "Se", "Pt", "Pt", "Pt", "Pt", "Pt", "Pt", "Pt", "Pt", "Pt", "Pt", "Pt", "Pt", "Pt", "Pt", "Pt", "Pt", "Pt", "Pt", "Pt", "Pt", "Pt", "Pt", "Pt", "Pt", "Pt", "Pt", "Pt", "Pt", "Pt", "Pt", "Pt", "Pt", "Pt", "Pt", "Pt", "Pt", "Pt", "Pt", "Pt", "Pt", "Pt", "Pt", "Pt", "Pt", "Pt", "Pt", "Pt", "Pt", "Pt", "Pt", "Pt", "Pt"], "positions_A": [[-7.643, 4.35, 17.889], [-7.585, 6.63, 19.306], [-5.68, 5.469, 16.188], [-9.507, 7.663, 17.698], [-9.544, 9.869, 19.307], [-7.631, 8.814, 15.814], [-5.694, 7.765, 17.698], [-5.759, 9.946, 19.308], [-3.815, 8.908, 15.927], [-7.688, 11.016, 17.699], [-7.626, 13.158, 19.377], [-5.708, 12.175, 16.188], [-1.949, 7.752, 17.89], [-1.905, 9.916, 19.509], [-0.075, 8.765, 15.929], [-3.758, 11.036, 17.89], [-3.76, 13.257, 19.377], [-1.824, 12.077, 15.928], [-5.722, 14.323, 17.856], [-5.779, 16.554, 19.377], [-3.869, 15.409, 16.188], [-0.0, 0.0, 13.862], [-1.206, 2.541, 13.859], [-2.785, 0.253, 13.875], [-4.38, -2.055, 13.819], [-6.021, -4.324, 13.875], [-2.353, 5.084, 13.866], [-3.961, 2.801, 13.866], [-5.57, 0.54, 13.819], [-7.222, -1.789, 13.819], [-3.506, 7.599, 13.858], [-5.134, 5.335, 13.866], [-6.736, 3.08, 13.858], [-8.367, 0.768, 13.875], [-8.22, 2.373, 11.582], [-7.486, -5.0, 11.582], [-1.468, -0.678, 11.582], [-4.99, 6.949, 11.582], [-6.605, 4.661, 11.582], [-1.027, 4.152, 11.582], [-2.642, 1.864, 11.582], [-4.256, -0.424, 11.582], [-5.871, -2.712, 11.582], [-2.202, 6.695, 11.582], [-3.816, 4.407, 11.582], [-5.431, 2.118, 11.582], [-7.045, -0.17, 11.582], [-6.898, 1.441, 9.351], [-8.073, 3.983, 9.351], [-2.055, 8.305, 9.351], [-3.669, 6.017, 9.351], [-5.284, 3.729, 9.351], [-7.339, -3.39, 9.351], [-1.321, 0.932, 9.351], [-2.936, -1.356, 9.351], [-4.55, -3.644, 9.351], [-8.513, -0.847, 9.351], [-2.495, 3.474, 9.351], [-4.11, 1.186, 9.351], [-5.724, -1.102, 9.351], [-5.578, 0.508, 7.08], [-6.752, 3.051, 7.08], [-8.366, 0.763, 7.08], [-2.348, 5.084, 7.08], [-3.963, 2.796, 7.08], [-6.018, -4.322, 7.08], [0.0, 0.0, 7.08], [-3.523, 7.627, 7.08], [-5.137, 5.339, 7.08], [-7.192, -1.78, 7.08], [-1.174, 2.542, 7.08], [-2.789, 0.254, 7.08], [-4.403, -2.034, 7.08]]}}, {"contact_thickness": "5 planes", "contact_strains": [0.009, 0.009], "area_A2": 88.29, "weight": 0.5, "values": {"electron_barrier_eV": 0.111, "hole_barrier_eV": 1.324, "work_function_of_slab_underside_eV": 5.817, "vacuum_level_change_on_adding_sheet_eV": -0.735, "rigid_work_of_separation_J_per_m2": 1.918, "spacing_between_outer_planes_A": 2.154}, "largest_force_eV_per_A": 0.019, "structure_from_learned_potential": {"cell_A": [[-1.908, 9.915, 0.0], [-7.632, -6.61, 0.0], [0.0, 0.0, 29.084]], "symbols": ["Sn", "Se", "Se", "Sn", "Se", "Se", "Sn", "Se", "Se", "Sn", "Se", "Se", "Sn", "Se", "Se", "Sn", "Se", "Se", "Sn", "Se", "Se", "Pt", "Pt", "Pt", "Pt", "Pt", "Pt", "Pt", "Pt", "Pt", "Pt", "Pt", "Pt", "Pt", "Pt", "Pt", "Pt", "Pt", "Pt", "Pt", "Pt", "Pt", "Pt", "Pt", "Pt", "Pt", "Pt", "Pt", "Pt", "Pt", "Pt", "Pt", "Pt", "Pt", "Pt", "Pt", "Pt", "Pt", "Pt", "Pt", "Pt", "Pt", "Pt", "Pt", "Pt", "Pt", "Pt", "Pt", "Pt", "Pt", "Pt", "Pt", "Pt", "Pt", "Pt", "Pt", "Pt", "Pt", "Pt", "Pt", "Pt", "Pt", "Pt", "Pt", "Pt", "Pt"], "positions_A": [[-7.223, -3.905, 20.378], [-7.19, -1.778, 22.084], [-5.397, -2.968, 18.034], [-9.013, -0.692, 20.375], [-9.107, 1.578, 21.767], [-7.059, 0.368, 18.031], [-5.331, -0.75, 20.373], [-5.242, 1.524, 21.772], [-3.346, 0.335, 18.476], [-7.203, 2.628, 20.186], [-7.209, 4.788, 21.774], [-5.282, 3.73, 17.873], [-1.467, -0.683, 20.123], [-1.512, 1.49, 21.767], [0.346, 0.446, 18.479], [-3.375, 2.611, 20.188], [-3.396, 4.86, 21.775], [-1.483, 3.872, 18.032], [-5.272, 5.933, 20.194], [-5.231, 8.111, 21.77], [-3.312, 7.102, 18.477], [-0.015, 0.018, 16.143], [-1.17, 2.491, 16.06], [-2.797, 0.23, 16.141], [-4.366, -2.003, 16.061], [-6.029, -4.308, 16.065], [-2.329, 5.087, 16.064], [-3.931, 2.758, 16.064], [-5.586, 0.494, 16.062], [-7.19, -1.782, 16.796], [-3.499, 7.629, 16.141], [-5.121, 5.387, 16.064], [-6.802, 3.044, 16.066], [-8.411, 0.784, 16.063], [-8.22, 2.373, 13.801], [-7.486, -5.0, 13.801], [-1.468, -0.678, 13.801], [-4.99, 6.949, 13.801], [-6.605, 4.661, 13.801], [-1.027, 4.152, 13.801], [-2.642, 1.864, 13.801], [-4.256, -0.424, 13.801], [-5.871, -2.712, 13.801], [-2.202, 6.695, 13.801], [-3.816, 4.407, 13.801], [-5.431, 2.118, 13.801], [-7.045, -0.17, 13.801], [-6.898, 1.441, 11.531], [-8.073, 3.983, 11.531], [-2.055, 8.305, 11.531], [-3.669, 6.017, 11.531], [-5.284, 3.729, 11.531], [-7.339, -3.39, 11.531], [-1.321, 0.932, 11.531], [-2.936, -1.356, 11.531], [-4.55, -3.644, 11.531], [-8.513, -0.847, 11.531], [-2.495, 3.474, 11.531], [-4.11, 1.186, 11.531], [-5.724, -1.102, 11.531], [-5.578, 0.508, 9.283], [-6.752, 3.051, 9.283], [-8.366, 0.763, 9.283], [-2.348, 5.084, 9.283], [-3.963, 2.796, 9.283], [-6.018, -4.322, 9.283], [0.0, 0.0, 9.283], [-3.523, 7.627, 9.283], [-5.137, 5.339, 9.283], [-7.192, -1.78, 9.283], [-1.174, 2.542, 9.283], [-2.789, 0.254, 9.283], [-4.403, -2.034, 9.283], [-4.256, -0.424, 7.0], [-5.431, 2.118, 7.0], [-7.045, -0.17, 7.0], [-1.027, 4.152, 7.0], [-2.642, 1.864, 7.0], [-6.605, 4.661, 7.0], [-8.22, 2.373, 7.0], [-2.202, 6.695, 7.0], [-3.816, 4.407, 7.0], [-5.871, -2.712, 7.0], [-7.486, -5.0, 7.0], [-1.468, -0.678, 7.0], [-4.99, 6.949, 7.0]]}, "structure_after_dft": {"cell_A": [[-1.908, 9.915, 0.0], [-7.632, -6.61, 0.0], [0.0, 0.0, 29.084]], "symbols": ["Sn", "Se", "Se", "Sn", "Se", "Se", "Sn", "Se", "Se", "Sn", "Se", "Se", "Sn", "Se", "Se", "Sn", "Se", "Se", "Sn", "Se", "Se", "Pt", "Pt", "Pt", "Pt", "Pt", "Pt", "Pt", "Pt", "Pt", "Pt", "Pt", "Pt", "Pt", "Pt", "Pt", "Pt", "Pt", "Pt", "Pt", "Pt", "Pt", "Pt", "Pt", "Pt", "Pt", "Pt", "Pt", "Pt", "Pt", "Pt", "Pt", "Pt", "Pt", "Pt", "Pt", "Pt", "Pt", "Pt", "Pt", "Pt", "Pt", "Pt", "Pt", "Pt", "Pt", "Pt", "Pt", "Pt", "Pt", "Pt", "Pt", "Pt", "Pt", "Pt", "Pt", "Pt", "Pt", "Pt", "Pt", "Pt", "Pt", "Pt", "Pt", "Pt", "Pt"], "positions_A": [[-7.232, -3.94, 20.137], [-7.188, -1.777, 21.755], [-5.363, -2.926, 18.161], [-9.041, -0.659, 20.137], [-9.047, 1.567, 21.611], [-7.109, 0.38, 18.162], [-5.295, -0.733, 20.134], [-5.235, 1.541, 21.553], [-3.332, 0.385, 18.426], [-7.155, 2.583, 19.944], [-7.2, 4.786, 21.554], [-5.282, 3.731, 18.049], [-1.465, -0.676, 20.08], [-1.524, 1.551, 21.611], [0.388, 0.411, 18.425], [-3.349, 2.683, 19.944], [-3.407, 4.866, 21.556], [-1.461, 3.826, 18.159], [-5.337, 5.927, 19.945], [-5.272, 8.075, 21.61], [-3.358, 7.092, 18.425], [-0.003, 0.006, 16.106], [-1.157, 2.514, 16.102], [-2.793, 0.248, 16.106], [-4.388, -2.004, 16.102], [-6.007, -4.309, 16.127], [-2.344, 5.069, 16.127], [-3.943, 2.773, 16.072], [-5.594, 0.512, 16.127], [-7.193, -1.779, 16.128], [-3.515, 7.627, 16.106], [-5.126, 5.368, 16.072], [-6.782, 3.046, 16.072], [-8.399, 0.761, 16.103], [-8.22, 2.373, 13.824], [-7.486, -5.0, 13.824], [-1.468, -0.678, 13.824], [-4.99, 6.949, 13.824], [-6.605, 4.661, 13.824], [-1.027, 4.152, 13.824], [-2.642, 1.864, 13.824], [-4.256, -0.424, 13.824], [-5.871, -2.712, 13.824], [-2.202, 6.695, 13.824], [-3.816, 4.407, 13.824], [-5.431, 2.118, 13.824], [-7.045, -0.17, 13.824], [-6.898, 1.441, 11.591], [-8.073, 3.983, 11.591], [-2.055, 8.305, 11.591], [-3.669, 6.017, 11.591], [-5.284, 3.729, 11.591], [-7.339, -3.39, 11.591], [-1.321, 0.932, 11.591], [-2.936, -1.356, 11.591], [-4.55, -3.644, 11.591], [-8.513, -0.847, 11.591], [-2.495, 3.474, 11.591], [-4.11, 1.186, 11.591], [-5.724, -1.102, 11.591], [-5.578, 0.508, 9.361], [-6.752, 3.051, 9.361], [-8.366, 0.763, 9.361], [-2.348, 5.084, 9.361], [-3.963, 2.796, 9.361], [-6.018, -4.322, 9.361], [0.0, 0.0, 9.361], [-3.523, 7.627, 9.361], [-5.137, 5.339, 9.361], [-7.192, -1.78, 9.361], [-1.174, 2.542, 9.361], [-2.789, 0.254, 9.361], [-4.403, -2.034, 9.361], [-4.256, -0.424, 7.09], [-5.431, 2.118, 7.09], [-7.045, -0.17, 7.09], [-1.027, 4.152, 7.09], [-2.642, 1.864, 7.09], [-6.605, 4.661, 7.09], [-8.22, 2.373, 7.09], [-2.202, 6.695, 7.09], [-3.816, 4.407, 7.09], [-5.871, -2.712, 7.09], [-7.486, -5.0, 7.09], [-1.468, -0.678, 7.09], [-4.99, 6.949, 7.09]]}}], "notes_on_the_results": {"notes": ["in the slab's own method the sheet's conduction edge lies at −0.09 eV from the Fermi level, so with 0.1 eV of smearing electrons enter that band and hold the Fermi level there; the electron barrier uses HSE06's edge with its spin–orbit shift, which lies at +0.19 eV from that one", "the sheet is chemically bound, by over 1 J/m², so mixed states may lie in its gap, and the barriers only say where the free sheet's edges would lie"]}, "run_times": ["starting structure from the learned potential PET-MAD, 2 runs (73 to 86 atoms): 93 to 108 s each on 16 vCPUs (AMD EPYC).", "r²SCAN+rVV10 relaxation in our DFT code, 2 runs (73 to 86 atoms): 1,825 to 3,015 s each on 16 vCPUs (AMD EPYC, Intel Xeon).", "r²SCAN+rVV10 single point in our DFT code, 2 runs (73 to 86 atoms): 167 to 186 s each on 60 vCPUs (AMD EPYC).", "r²SCAN+rVV10 single points on the whole and its two parts in our DFT code, 2 runs (73 to 86 atoms): 151 to 231 s each on 16 vCPUs (AMD EPYC)."]}